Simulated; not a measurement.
{"formula": "Y2Ni12As7", "space_group": "P-6", "property": "plasma frequency and Fermi velocity", "method": {"name": "r²SCAN", "program": "The DFT code and BoltzTraP2 26.3.1", "known_error": "In our tests on 28 metals, its plasma frequencies missed the measured ones by 13% in the median and were mostly too high, most of all in the magnets Fe and FeSn, at 1.7 and 2.6 times the measured."}, "notes": ["BoltzTraP2 interpolated the bands from 234 irreducible k-points. The sums over the Fermi surface are at 300 K, without spin–orbit coupling. The plasma frequency is Drude's, unscreened. All electrons are taken to have one mean free path λ, which isn't calculated. Correlations that make electrons heavier are left out."], "structure": {"cell": {"a": 9.289, "c": 3.81}, "sites": [["Y", "1a", 0, 0, 0], ["Y", "1d", "1/3", "2/3", 0.5], ["Ni", "3j", 0.1028, 0.3915, 0], ["Ni", "3j", 0.3878, 0.2053, 0], ["Ni", "3k", 0.0432, 0.7593, 0.5], ["Ni", "3k", 0.5528, 0.124, 0.5], ["As", "1e", "2/3", "1/3", 0], ["As", "3j", 0.0713, 0.6233, 0], ["As", "3k", 0.2612, 0.0356, 0.5]], "relaxed_in": "r²SCAN", "starting_structure": "a calculated one from the Materials Project"}, "values": {"plasma_frequency_eV": 1.99, "rms_fermi_velocity_1e5_m_per_s": 2.0, "resistivity_times_mean_free_path_1e-16_ohm_m2": 27.6, "lowest_plasma_frequency_eV": 1.35, "highest_plasma_frequency_eV": 2.87, "resistivity_times_mean_free_path_along_best_axis_1e-16_ohm_m2": 14.6, "resistivity_times_mean_free_path_along_worst_axis_1e-16_ohm_m2": 50.0}, "ground_state": {"method": "r²SCAN", "program": "dft", "energy_above_hull_meV_per_atom": 0, "magnetic_order": "none"}, "notes_on_the_results": {"notes": ["The plasma frequency is 1.35 eV in the ab plane and 2.87 along c, with a root mean square of 1.99. On their own k-mesh, these sums have 0.51 states per eV and atom at the Fermi level.", "The resistivity times λ is 50.0 × 10⁻¹⁶ Ω m² in the ab plane and 14.6 along c, with a harmonic mean of 27.6."]}, "run_times": {"this_property": ["r²SCAN single point with band energies, 5 runs (21 atoms, 250 k-points): from 27 s (bands at 35 k-points) to 1.8 min (bands at 320 k-points) on 16 vCPUs (AMD EPYC), summing to 5.7 min.", "BoltzTraP2, band interpolation and Boltzmann transport, 3 runs (21 atoms): from 3 s (9 bands, 35 irreducible k-points) to 5 s (10 bands, 81 irreducible k-points) on 4 vCPUs (AMD EPYC), summing to 12 s.", "Together these used 93 vCPU-minutes."]}}